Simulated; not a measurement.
{"formula": "MgMn2S4", "space_group": "I4_1/amd", "property": "band gap", "method": {"name": "HSE06, without phonons or spin–orbit coupling", "program": "dft", "known_error": "In our tests HSE06 left no gap in two magnets that are measured to have one of about 1 eV or more."}, "notes": ["The calculation keeps the crystal's symmetry, so it could miss a gap that needs orbitals or charges to order, or atoms to pair.", "The remaining notes are on the crystal's structure and ground state.", "Without a U, r²SCAN can turn an insulating sulfide or selenide with moments into a metal, as r²SCAN did GaV₄S₈ in our tests, though most such metals had no gap in HSE06 either.", "r²SCAN can give a metal moments that are too large, or that the real one lacks, and can choose the wrong order."], "caution": "The crystal's structure or ground state is in some doubt; see the notes after the results.", "structure": {"origin_choice": 2, "cell": {"a": 7.478, "c": 9.647}, "sites": [["Mg", "4a", 0, 0.75, 0.125], ["Mn", "8d", 0, 0, 0.5], ["S", "16h", 0, 0.0268, 0.2567]], "relaxed_in": "r²SCAN", "starting_structure": "a calculated one from the Materials Project"}, "values": {"band_gap_eV": 0.0}, "ground_state": {"method": "r²SCAN", "program": "dft", "energy_above_hull_meV_per_atom": 61, "band_gap_eV": 0.0, "magnetic_order": "antiferromagnetic"}, "notes_on_the_results": {"notes": ["The bands touch, cross or nearly do, so any gap is under 0.05 eV.", "The band edges aren't followed once the gap has closed, so how far the bands overlap or have crossed is unknown.", "The remaining notes are on the crystal's structure and ground state.", "The crystal's relaxation began in space group Fd-3m with 14 atoms in the primitive cell, and didn't keep that symmetry.", "Another structure of this formula, one from the Materials Project in space group Imma, lies 19 meV per atom below the crystal.", "Against the structure on which the magnetic orders were first compared, the lowest one's relaxation strains the crystal by up to 6.5% and shifts atoms by up to 0.06 Å."]}, "run_times": {"this_property": ["HSE06 single point with band energies (14 atoms, 75 k-points, bands at 8 k-points, spin-polarised): 41 s on 16 vCPUs (AMD EPYC).", "HSE06 single point with band energies (14 atoms, 75 k-points, bands at 10 k-points, spin-polarised): 1.7 min on 32 vCPUs (Intel Xeon).", "PBEsol+U single point, 2 runs (14 atoms, 2×2×2 k-mesh, spin-polarised): 7 to 9 s each on 4 vCPUs (Intel Xeon).", "PBEsol+U search for the lowest filling of the orbitals (14 atoms, 2×2×2 k-mesh, spin-polarised, light settings): 7 s on 4 vCPUs (Intel Xeon).", "Together these used 66 vCPU-minutes."]}}